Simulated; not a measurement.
{"property": "hyperfine couplings of a paramagnetic defect, as ESR and ENDOR would see them", "host": "wurtzite GaN", "formula": "GaN", "defect": "As on a site of N next to Ca on a site of Ga", "symbol": "As_N–Ca_Ga", "charge": 2, "spin_S": "1/2", "method": "Every coupling is calculated by DFT, and not measured, in the plane-wave PAW program VASP 6.6.1 (a patched build), with the tensors as in Szász, Hornos, Marsman and Gali (Phys. Rev. B 88, 075202). Each is under its method's name: the screened hybrid HSE06; DD-PBE0, an unscreened hybrid with a share of 1/ε∞ = 0.184 of exact exchange (with ε∞ from r²SCAN in our DFT code); the meta-GGA r²SCAN; or the GGA PBEsol. With less exact exchange a trapped carrier tends to spread further. The cell has 156 sites, on r²SCAN's lattice from our DFT code, with the Γ point alone, a cutoff of 405 eV and the PAW files As_GW, Ca_sv_GW, Ga_d_GW and N. The starting structure and the spin came from an earlier search over sites, shapes and spins, in r²SCAN and HSE06 in our DFT code. HSE06 relaxed it at that spin, aiming at forces under 0.05 eV/Å. Each method was then made self-consistent at that one structure and spin, from HSE06's orbitals. To show the one k-point's error, which is probably smaller in the hybrids, PBEsol was also run on a 2×2×2 Monkhorst–Pack mesh. The contact term includes VASP's perturbative term for the core's polarisation at N, which VASP finds with a GGA's potential in every method. It leaves out the frozen core's polarisation at As, Ca and Ga. The calculation is scalar-relativistic, with no spin–orbit coupling, and so has no g shift and no orbital term. It has no vibrations either. Nuclear spins, moments and abundances are from EasySpin's table, after Stone (IAEA INDC(NDS)-0658 and 0650).", "lab_check": "For nuclei other than transition-metal guests' own, the method passed its check against 73 measured couplings of 45 centres: HSE06's median error in a coupling's size was 7%, with 65 within 30%. DD-PBE0's was 7%, r²SCAN's 10% and PBEsol's 19%. HSE06's median error in 16 measured quadrupole couplings' sizes was 8%, and 58 of 71 centres had the point group of their source's model. Signs weren't checked, and many of the measured values were read from abstracts or from others' tables. Another 8 measured centres have no finished calculation.", "known_error": "In tests in HSE06 on a few centres, the largest coupling of the atom with the most spin changed by up to 7% in a cell twice as large (5 centres, in SiC, AlN, Si₃N₄ and HfO₂), by up to 3% with a higher cutoff and finer grids (9 centres), and by under 1% when relaxed further (10). In the first two of those tests, weaker couplings changed by up to 11% and 6%. All of those were at the Γ point. For five more centres in smaller cells of InGaZnO₄, In₂O₃ and ZnO, three of them at a mean-value point, the higher cutoff and finer grids changed none by over 4%. In narrower gaps the spin reaches further, and the errors are larger: for Se⁺ in Si, in PBEsol, 512 sites on a mesh changed the nearest Si's coupling by about 20%, and a weaker one by over a factor of two. Each PAW file was tested on a few small radicals or free ions, against all-electron X2C in PySCF in the same functional, with the coupling's operator by our own code. Each isotope below has VASP's error in a for the worst test with s-like spin, and for the worst with pure p or d spin, whose a comes from polarisation alone, where there was such a test. Those errors are percentages of the all-electron HSE06 value, and a positive one lies on the side away from zero. With p or d spin, much of r²SCAN's and PBEsol's difference from HSE06 in a is this error in the core's treatment, so b and the atoms' spins compare the functionals more fairly. The field gradients weren't tested in that way. Quadrupole couplings of B, Zn, Ga, Ge and In may be somewhat off. Searching 61 defects again, with three times the random moves, found a lower state at 7 of their 183 stable charges (4%).", "definitions": "Couplings are for H = S·A·I, with the state's whole spin S, and include the sign of the isotope's magnetic moment. The isotropic part a is the contact term. The axial part b is half of the dipolar principal value of largest size, so an axial tensor has a + 2b along its axis and a − b across it. At g = 2, 28.0 MHz splits a line by 1 mT. Vzz is the electric field gradient's principal value of largest size, and η is |Vxx − Vyy|/|Vzz|. In the methods other than HSE06, b and Vzz are from the principal values whose axes lie nearest to HSE06's. An atom's spin is the net spin, in electrons, of all the space that is nearer to it than to any other atom, so a vacancy's is shared among its neighbours. The parts by angular momentum are those within its PAW sphere, which misses much of a diffuse orbital and can take in some of a neighbour's. Places are in Å from the defect's middle. They and the axes are in the Cartesian frame of the primitive cell below. A small v is a vacancy.", "structure_in_HSE06": {"in_words": "One As lies 0.69 Å from a 4-fold site of N, with 1 N at 1.88 Å and 2 Ga at 2.36 to 2.38 Å. One Ca lies between the sites, with 6 N at 2.17 to 2.65 Å, 3 Ga at 2.55 to 2.79 Å and 1 As at 2.76 Å. A 4-fold site of Ga is empty, 1.44 Å from the As and 1.36 Å from the Ca. Those two atoms are 2.76 Å apart. Of the host's other atoms, these have drawn apart: Ga–N from 1.95 to 3.26 Å.", "atoms_as_element_x_y_z_spin": ["As -0.98 -0.81 -0.59 0.44", "Ca 1.05 0.70 0.53 0.02", "N 0.87 -1.08 -0.79 0.10", "N -0.09 0.09 2.28 0.08", "N -0.02 2.21 -0.67 0.05", "Ga -1.65 -2.93 0.20 0.03", "Ga -1.64 -0.74 -2.87 0.04", "Ga 1.53 3.15 -0.01 0.00", "N 3.09 0.10 1.98 0.00", "N 1.49 2.85 1.97 0.00", "N 3.10 1.97 -0.57 0.00", "Ga 3.66 0.32 0.17 0.00"]}, "spin_on_all_atoms_by_element": {"HSE06": {"As": 0.44, "Ca": 0.02, "Ga": 0.12, "N": 0.42}, "DD-PBE0": {"As": 0.42, "Ca": 0.02, "Ga": 0.12, "N": 0.44}, "r²SCAN": {"As": 0.4, "Ca": 0.02, "Ga": 0.11, "N": 0.47}, "PBEsol": {"As": 0.36, "Ca": 0.02, "Ga": 0.13, "N": 0.49}, "PBEsol on the mesh": {"As": 0.36, "Ca": 0.02, "Ga": 0.13, "N": 0.48}}, "isotopes": {"⁷⁵As": {"I": "3/2", "γ/2π_MHz/T": 7.315, "Q_barn": 0.314, "natural_abundance_percent": 100.0, "tests_on_radicals": {"with s-like spin": {"all_electron_a_in_HSE06_MHz": 1127, "VASP's_error_percent": {"HSE06": 2, "r²SCAN": -3, "PBEsol": 3}}, "with pure p spin": {"all_electron_a_in_HSE06_MHz": -25.0, "VASP's_error_percent": {"HSE06": 43, "r²SCAN": 218, "PBEsol": -30}}, "VASP's_error_in_b_in_HSE06_percent": 1}}, "⁴³Ca": {"I": "7/2", "γ/2π_MHz/T": -2.869, "Q_barn": -0.0408, "natural_abundance_percent": 0.135, "tests_on_radicals": {"with s-like spin": {"all_electron_a_in_HSE06_MHz": -299, "VASP's_error_percent": {"HSE06": 2, "r²SCAN": 3, "PBEsol": 3}}, "VASP's_error_in_b_in_HSE06_percent": -3}}, "⁶⁹Ga": {"I": "3/2", "γ/2π_MHz/T": 10.248, "Q_barn": 0.171, "natural_abundance_percent": 60.108, "tests_on_radicals": {"with s-like spin": {"all_electron_a_in_HSE06_MHz": 1783, "VASP's_error_percent": {"HSE06": -1, "r²SCAN": -3, "PBEsol": 0}}, "with pure p spin": {"all_electron_a_in_HSE06_MHz": -310, "VASP's_error_percent": {"HSE06": 22, "r²SCAN": 31, "PBEsol": 5}}, "VASP's_error_in_b_in_HSE06_percent": -2}}, "¹⁴N": {"I": "1", "γ/2π_MHz/T": 3.078, "Q_barn": 0.02044, "natural_abundance_percent": 99.632, "tests_on_radicals": {"with s-like spin": {"all_electron_a_in_HSE06_MHz": 127, "VASP's_error_percent": {"HSE06": 2, "r²SCAN": 13, "PBEsol": 5}}, "with pure p spin": {"all_electron_a_in_HSE06_MHz": 26.2, "VASP's_error_percent": {"HSE06": 6, "r²SCAN": 67, "PBEsol": 22}}, "VASP's_error_in_b_in_HSE06_percent": 3}}}, "about_the_shells": "No symmetry was imposed on the runs. The approximate point group has those of the crystal's operations that keep the nearby atoms within 0.07 Å (0.2 Å in a flexible network, if its bonds match), and the main spins and their couplings within 15%, in HSE06 or on a mesh if one was run. Spins and tensors are averaged over it, since the supercell and its k-point often have less symmetry than the defect. Where they split like nuclei by more than that, the group found is too low. A shell is the nuclei of one element that lie about as far from the defect's middle and whose principal values match within about 5% of the largest, by symmetry or by chance. Its values are their mean, and its place, neighbours and axis are those of one of them. Only the defect's own atoms, those with the most spin and the most strongly coupled are given, and none that lies nearly as close to the defect's image in the next cell. The values are for one frozen structure, whose spin can be gathered on fewer atoms than ESR finds. A real centre that hops or tunnels between like distortions shows their average, and one on another of the host's sites may differ.", "approximate_point_group": "C1", "shells": [{"nucleus": "⁷⁵As", "count": 1, "role": "the defect's own and the one with the most spin in HSE06", "place_Å": "-0.98 -0.81 -0.59", "neighbours": "1 N at 1.88 Å and 2 Ga at 2.36 to 2.38 Å", "spin_on_each_atom": {"HSE06": 0.443, "DD-PBE0": 0.424, "r²SCAN": 0.398, "PBEsol": 0.356, "PBEsol on the mesh": 0.358}, "spin_in_its_sphere_in_HSE06": {"s": 0.009, "p": 0.254, "d": 0.003}, "isotropic_a_MHz": {"HSE06": 98.7, "DD-PBE0": 74.7, "r²SCAN": 105, "PBEsol": 66.4, "PBEsol on the mesh": 66.8}, "axial_b_MHz": {"HSE06": 180, "DD-PBE0": 173, "r²SCAN": 165, "PBEsol": 144, "PBEsol on the mesh": 145}, "principal_values_in_HSE06_MHz": [459, -83.3, -79.5], "axis_of_b_in_HSE06": "0.08 0.76 0.64", "quadrupole_coupling_eQVzz/h_MHz": {"HSE06": -227, "DD-PBE0": -221, "r²SCAN": -213, "PBEsol": -198, "PBEsol on the mesh": -196}, "η_in_HSE06": 0.42}, {"nucleus": "⁴³Ca", "count": 1, "role": "the defect's own", "place_Å": "1.05 0.70 0.53", "from_the_nearest_atom_with_the_most_spin_Å": 2.76, "neighbours": "6 N at 2.17 to 2.65 Å and 2 Ga at 2.55 to 2.66 Å", "spin_on_each_atom": {"HSE06": 0.018, "DD-PBE0": 0.019, "r²SCAN": 0.019, "PBEsol": 0.024, "PBEsol on the mesh": 0.024}, "spin_in_its_sphere_in_HSE06": {"s": 0.002, "d": 0.009}, "isotropic_a_MHz": {"HSE06": -4.34, "DD-PBE0": -6.17, "r²SCAN": -8.09, "PBEsol": -13.1, "PBEsol on the mesh": -12.4}, "axial_b_MHz": {"HSE06": 0.27, "DD-PBE0": 0.28, "r²SCAN": 0.31, "PBEsol": 0.29, "PBEsol on the mesh": 0.33}, "principal_values_in_HSE06_MHz": [-4.83, -4.4, -3.8], "axis_of_b_in_HSE06": "-0.05 -0.57 0.82", "quadrupole_coupling_eQVzz/h_MHz": {"HSE06": 3.37, "DD-PBE0": 3.33, "r²SCAN": 3.19, "PBEsol": 3.17, "PBEsol on the mesh": 3.17}, "η_in_HSE06": 0.86}, {"nucleus": "⁶⁹Ga", "count": 1, "place_Å": "-1.64 -0.74 -2.87", "from_the_nearest_atom_with_the_most_spin_Å": 2.38, "neighbours": "3 N at 1.90 to 1.94 Å and 1 As at 2.38 Å", "spin_on_each_atom": {"HSE06": 0.043, "DD-PBE0": 0.042, "r²SCAN": 0.039, "PBEsol": 0.039, "PBEsol on the mesh": 0.041}, "spin_in_its_sphere_in_HSE06": {"p": 0.022, "d": 0.009}, "isotropic_a_MHz": {"HSE06": -8.03, "DD-PBE0": -5.59, "r²SCAN": -7.41, "PBEsol": 13.2, "PBEsol on the mesh": 17.4}, "axial_b_MHz": {"HSE06": 17.5, "DD-PBE0": 17.1, "r²SCAN": 16.2, "PBEsol": 14.8, "PBEsol on the mesh": 15.9}, "principal_values_in_HSE06_MHz": [27.1, -25.7, -25.4], "axis_of_b_in_HSE06": "0.14 0.00 0.99", "quadrupole_coupling_eQVzz/h_MHz": {"HSE06": 33.9, "DD-PBE0": 33.0, "r²SCAN": 31.1, "PBEsol": 29.6, "PBEsol on the mesh": 30.6}, "η_in_HSE06": 0.32}, {"nucleus": "⁶⁹Ga", "count": 1, "place_Å": "-1.65 -2.93 0.20", "from_the_nearest_atom_with_the_most_spin_Å": 2.36, "neighbours": "3 N at 1.91 to 1.93 Å and 1 As at 2.36 Å", "spin_on_each_atom": {"HSE06": 0.031, "DD-PBE0": 0.031, "r²SCAN": 0.028, "PBEsol": 0.03, "PBEsol on the mesh": 0.028}, "spin_in_its_sphere_in_HSE06": {"p": 0.014, "d": 0.006}, "isotropic_a_MHz": {"r²SCAN": -14.0, "PBEsol": -0.19, "PBEsol on the mesh": 2.76}, "axial_b_MHz": {"HSE06": 11.8, "DD-PBE0": 11.7, "r²SCAN": 11.2, "PBEsol": 10.9, "PBEsol on the mesh": 10.2}, "principal_values_in_HSE06_MHz": [-23.3, -22.0, 12.6], "axis_of_b_in_HSE06": "0.06 0.90 -0.44", "quadrupole_coupling_eQVzz/h_MHz": {"HSE06": 26.1, "DD-PBE0": 25.5, "r²SCAN": 23.9, "PBEsol": 23.3, "PBEsol on the mesh": 23.0}, "η_in_HSE06": 0.14}, {"nucleus": "⁶⁹Ga", "count": 1, "place_Å": "-3.44 0.27 0.16", "from_the_nearest_atom_with_the_most_spin_Å": 2.79, "neighbours": "3 N at 1.88 to 1.89 Å", "spin_on_each_atom": {"HSE06": 0.024, "DD-PBE0": 0.025, "r²SCAN": 0.023, "PBEsol": 0.026, "PBEsol on the mesh": 0.027}, "spin_in_its_sphere_in_HSE06": {"s": -0.001, "p": 0.006, "d": 0.004}, "isotropic_a_MHz": {"HSE06": -14.4, "DD-PBE0": -10.7, "r²SCAN": -4.88, "PBEsol": 8.9, "PBEsol on the mesh": 8.13}, "axial_b_MHz": {"HSE06": 5.86, "DD-PBE0": 6.04, "r²SCAN": 5.85, "PBEsol": 6.45, "PBEsol on the mesh": 6.59}, "principal_values_in_HSE06_MHz": [-20.4, -20.2, -2.7], "axis_of_b_in_HSE06": "0.86 -0.43 -0.26", "quadrupole_coupling_eQVzz/h_MHz": {"HSE06": 90.3, "DD-PBE0": 89.2, "r²SCAN": 86.3, "PBEsol": 84.3, "PBEsol on the mesh": 84.7}, "η_in_HSE06": 0.09}, {"nucleus": "¹⁴N", "count": 1, "place_Å": "-0.09 0.09 2.28", "from_the_nearest_atom_with_the_most_spin_Å": 3.13, "neighbours": "3 Ga at 1.89 to 1.94 Å and 1 Ca at 2.17 Å", "spin_on_each_atom": {"HSE06": 0.081, "DD-PBE0": 0.084, "r²SCAN": 0.092, "PBEsol": 0.092, "PBEsol on the mesh": 0.095}, "spin_in_its_sphere_in_HSE06": {"s": 0.004, "p": 0.057}, "isotropic_a_MHz": {"HSE06": 8.9, "DD-PBE0": 8.28, "PBEsol": 6.69, "PBEsol on the mesh": 6.95}, "core's_part_of_a_in_HSE06_MHz": -4.19, "axial_b_MHz": {"HSE06": 4.24, "DD-PBE0": 4.34, "r²SCAN": 4.78, "PBEsol": 4.51, "PBEsol on the mesh": 4.65}, "principal_values_in_HSE06_MHz": [17.4, 4.69, 4.63], "axis_of_b_in_HSE06": "0.33 0.21 0.92", "quadrupole_coupling_eQVzz/h_MHz": {"HSE06": -2.41, "DD-PBE0": -2.38, "r²SCAN": -2.35, "PBEsol": -2.23, "PBEsol on the mesh": -2.22}, "η_in_HSE06": 0.15}, {"nucleus": "¹⁴N", "count": 1, "place_Å": "-1.66 -2.65 -3.21", "from_the_nearest_atom_with_the_most_spin_Å": 3.28, "neighbours": "4 Ga at 1.94 to 1.97 Å", "spin_on_each_atom": {"HSE06": 0.066, "DD-PBE0": 0.066, "r²SCAN": 0.068, "PBEsol": 0.064, "PBEsol on the mesh": 0.064}, "spin_in_its_sphere_in_HSE06": {"s": 0.004, "p": 0.046}, "isotropic_a_MHz": {"HSE06": 9.42, "DD-PBE0": 8.86, "r²SCAN": 10.7, "PBEsol": 7.38, "PBEsol on the mesh": 8.32}, "core's_part_of_a_in_HSE06_MHz": -3.36, "axial_b_MHz": {"HSE06": 3.4, "DD-PBE0": 3.38, "r²SCAN": 3.53, "PBEsol": 3.16, "PBEsol on the mesh": 3.1}, "principal_values_in_HSE06_MHz": [16.2, 6.03, 6.0], "axis_of_b_in_HSE06": "0.10 0.69 0.72", "quadrupole_coupling_eQVzz/h_MHz": {"HSE06": 0.46, "DD-PBE0": 0.46, "r²SCAN": 0.46, "PBEsol": 0.44, "PBEsol on the mesh": 0.46}, "η_in_HSE06": 0.62}, {"nucleus": "¹⁴N", "count": 1, "place_Å": "0.87 -1.08 -0.79", "from_the_nearest_atom_with_the_most_spin_Å": 1.88, "neighbours": "1 As at 1.88 Å, 2 Ga at 1.95 to 1.96 Å and 1 Ca at 2.22 Å", "spin_on_each_atom": {"HSE06": 0.099, "DD-PBE0": 0.1, "r²SCAN": 0.102, "PBEsol": 0.098, "PBEsol on the mesh": 0.106}, "spin_in_its_sphere_in_HSE06": {"s": 0.003, "p": 0.067}, "isotropic_a_MHz": {"HSE06": 4.53, "DD-PBE0": 3.87, "r²SCAN": 7.13, "PBEsol": 2.32, "PBEsol on the mesh": 2.54}, "core's_part_of_a_in_HSE06_MHz": -5.25, "axial_b_MHz": {"HSE06": 5.81, "DD-PBE0": 5.76, "r²SCAN": 5.57, "PBEsol": 5.07, "PBEsol on the mesh": 5.51}, "principal_values_in_HSE06_MHz": [16.2, -1.71, -0.85], "axis_of_b_in_HSE06": "0.14 0.75 0.64", "quadrupole_coupling_eQVzz/h_MHz": {"HSE06": 3.89, "DD-PBE0": 3.81, "r²SCAN": 3.86, "PBEsol": 3.49, "PBEsol on the mesh": 3.42}, "η_in_HSE06": 0.6}], "agreement_between_methods": {"about": "Each is against HSE06. The overlap is 1 − Σ|s − s′|/Σ(|s| + |s′|) over all atoms, and is 1 where their spins are the same. The counts and the mean are over the shells above that have a principal value of 5 MHz or more in HSE06, and the mean is of the changes' sizes, in the principal value whose axis lies nearest to that of HSE06's largest.", "DD-PBE0": {"overlap_of_the_atoms'_spins": 0.98, "shells_with_the_same_sign_of_a": "7 of 7", "same_strongest_shell": true, "mean_change_in_the_largest_principal_value_percent": 6}, "r²SCAN": {"overlap_of_the_atoms'_spins": 0.95, "shells_with_the_same_sign_of_a": "7 of 7", "same_strongest_shell": true, "mean_change_in_the_largest_principal_value_percent": 16}, "PBEsol": {"overlap_of_the_atoms'_spins": 0.91, "shells_with_the_same_sign_of_a": "5 of 7", "same_strongest_shell": true, "mean_change_in_the_largest_principal_value_percent": 41}}, "host_crystal": {"space_group": "P6_3mc", "primitive_cell_Å": ["3.1839 0.0000 0.0000", "-1.5920 2.7574 0.0000", "0.0000 0.0000 5.1846"], "supercell_matrix": [[3, -1, 1], [-2, -3, 2], [1, -2, -2]], "nearest_image_Å": 12.6}, "run_times": ["a rough start in PBEsol or PBEsol+U, an HSE06 relaxation, and the couplings in HSE06 and then in the three other methods, and in PBEsol on a mesh, in VASP (156 atoms): 8,158 s on 32 vCPUs (AMD EPYC)."]}